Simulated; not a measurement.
{"formula": "BaIr2GaAs", "space_group": "I4mm", "property": "Mössbauer parameters", "of": {"nucleus": "193Ir"}, "method": {"name": "r²SCAN", "program": "dft", "known_error": "These runs use's own PAW data, which differ from the ground state's."}, "notes": ["Spin–orbit coupling is left out, which can move the gradients at and beside Ir. In our tests it moved some heavy elements' by next to nothing, and Bi's in Bi₂Se₃ by over half."], "structure": {"cell": {"a": 4.199, "c": 12.071}, "sites": [["Ba", "2a", 0, 0, 0], ["Ir", "4b", 0, 0.5, 0.241], ["Ga", "2a", 0, 0, 0.3492], ["As", "2a", 0, 0, 0.6393]], "relaxed_in": "r²SCAN", "starting_structure": "a calculated one from the Open Quantum Materials Database"}, "values": {"sites": {"Ir": {"isomer_shift_mm_per_s": -0.75, "quadrupole_splitting_mm_per_s": 1.32, "Vzz_1e21_V_per_m2": 8.53, "asymmetry": 0.12, "Vzz_axis": "along c"}}}, "ground_state": {"method": "r²SCAN", "program": "dft", "energy_above_hull_meV_per_atom": 14, "magnetic_order": "none"}, "notes_on_the_results": {"notes": ["The parameters are for atoms at rest. Velocities are for the γ ray of 73 keV. The splitting has the sign of eQVzz, for the ground level's tabulated quadrupole moment Q of +751 mb (Stone, IAEA, INDC(NDS)-0833, 2021).", "By Löwdin's projections in the DFT code, Ir's d orbitals hold 8.10 electrons, and dxy + dx²−y² − (dxz + dyz)/2 − dz² is −0.22, with z along the axis of Vzz. These counts move charge from anions to cations, so they compare only between sites with like neighbours, and to about 0.03 electron. A positive imbalance makes Vzz more positive, but uneven p orbitals, which aren't counted, often outweigh it.", "The isomer shift is against Ir metal, from the density at the nucleus by a straight line that is fitted to the measured shifts of 7 sites. So few sites make the known error itself unsure, and five of them are complex ions, which we calculated in salts of our own choice."]}, "run_times": {"this_property": ["r²SCAN single point with electric field gradients (5 atoms, 4,000 k-points): 1.7 min on 4 vCPUs (Intel Xeon).", "r²SCAN single point with electric field gradients on a coarser k-mesh as a check (5 atoms, 1,728 k-points): 17 s on 4 vCPUs (Intel Xeon).", "r²SCAN single point (5 atoms, 800 k-points): 21 s on 4 vCPUs (AMD EPYC).", "Together these used 9.5 vCPU-minutes."]}}